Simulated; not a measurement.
{"formula": "CuBr2", "space_group": "C2/m", "property": "electronic permittivity and Born charges", "method": {"name": "HSE06 perturbation theory, with the ions held, on the structure from r²SCAN+rVV10, in its magnetic order and averaged over that order's domains", "program": "dft", "known_error": "In our tests of HSE06 on 15 magnetic insulators, beside four in which it gave no value or didn't finish, the electronic permittivity was typically 6% from the measured one, and no crystal's mean error was much over 10%, except in two compounds of Eu, whose values were 20 and 51% too high, but no tested crystal was made of layers or chains."}, "notes": ["The indices and the reflectance, at normal incidence, hold well below the gap and above the vibrations, and the polarisability is by Clausius and Mossotti's relation. A single permittivity is a mean over directions, and the single index and the reflectance follow from the mean electronic permittivity. The principal indices are listed lowest first, and the birefringence is their spread.", "Tensors have x along a and y in the plane of a and b, and a Born tensor is that of the atom at its site's listed position, with a row for each direction of the field.", "The structure's stability wasn't tested in HSE06.", "The remaining notes are on the crystal's structure and ground state.", "Without a U, the gap in r²SCAN+rVV10 of a compound with moments on an open d shell can be several times too narrow.", "r²SCAN+rVV10 can choose the wrong magnetic order, or give one to a crystal that really has none."], "caution": "Some of these results are doubtful; see the notes after them.", "values": {"electronic_permittivity": 4.8, "refractive_index": 2.19, "principal_refractive_indices": [1.831, 2.086, 2.589], "birefringence": 0.758, "reflectance_below_the_gap": 0.139, "electronic_polarisability_Å3_per_formula_unit": 10.0, "electronic_permittivity_tensor": [[3.78, 0, 0.49], [0, 6.71, 0], [0.49, 0, 3.92]], "born_charges_e": [{"site": "Cu", "mean": 1.62, "tensor": [[1.52, 0, -0.05], [0, 2.44, 0], [0.17, 0, 0.9]]}, {"site": "Br", "mean": -0.81, "tensor": [[-0.76, 0, 0.02], [0, -1.22, 0], [-0.09, 0, -0.45]]}]}, "structure": {"cell": {"a": 7.095, "b": 3.475, "c": 6.984, "beta": 119.11}, "sites": [["Cu", "2a", 0, 0, 0], ["Br", "4i", 0.2694, 0, 0.7595]], "relaxed_in": "r²SCAN+rVV10", "starting_structure": "a measured one from the Crystallography Open Database"}, "ground_state": {"method": "r²SCAN+rVV10", "program": "dft", "energy_above_hull_meV_per_atom": 0, "magnetic_order": "antiferromagnetic"}, "notes_on_the_results": {"notes": ["Where the gap without exact exchange is narrow or closed, as it is here, HSE06's electronic permittivity can be far off.", "The remaining notes are on the crystal's structure and ground state.", "Learned potentials relaxed some other structures of this formula and put them higher, and DFT didn't calculate them, so one may still be lower.", "A non-collinear magnetic order, of which none was calculated, is likely to be lower.", "In its magnetic order, a distortion strains the crystal by up to 0.2% and shifts atoms by up to 0.01 Å, which is averaged out in the structure that is given."]}, "run_times": {"this_property": ["HSE06 single point (12 atoms, 30 k-points, spin-polarised): 44 s on 16 vCPUs (AMD EPYC).", "HSE06 DFPT permittivity and Born charges with their ground state (12 atoms, 30 k-points, further k-points of its own for the field's response, spin-polarised): 11 min on 32 vCPUs (AMD EPYC).", "Together these used 6.0 vCPU-hours."]}}